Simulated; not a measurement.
{"formula": "Li3Nb4VO12", "space_group": "P1", "property": "band gap", "method": {"name": "HSE06, without phonons or spin–orbit coupling", "program": "dft", "known_error": "In our tests HSE06 and r²SCAN disagreed on which magnets are half-metals, as on Co₂MnSi and Co₂FeSi, and we have no test of one spin's gap against measurement."}, "notes": ["HSE06 exaggerates a metal's splitting of the spins, and can make a half-metal of one that really has no such gap, or no moments.", "The calculation keeps the crystal's symmetry, so it could miss a gap that needs orbitals or charges to order, or atoms to pair.", "Spin–orbit coupling, which is left out, can open a gap in a partly filled 4d or 5d shell.", "An atomic sphere holds only a third to three quarters of a 4d or 5d ion's spin.", "The remaining notes are on the crystal's structure and ground state.", "r²SCAN+U can choose the wrong magnetic order, or give one to a crystal that really has none."], "caution": "The crystal's structure or ground state is in some doubt; see the notes after the results.", "values": {"band_gap_eV": 0.0, "gap_of_one_spin_eV": 1.37, "sizes_of_the_largest_moments_within_atomic_spheres_μB": {"V": 2.02, "Nb": 0.15}}, "structure": {"cell": {"a": 5.151, "b": 5.548, "c": 7.551, "alpha": 95.49, "beta": 90.03, "gamma": 90.2}, "sites": [["Li", "1a", 0, 0, 0], ["Li", "1a", 0.0036, 0.9986, 0.5051], ["Li", "1a", 0.4992, 0.5009, 0.506], ["Nb", "1a", 0.0044, 0.5623, 0.7111], ["Nb", "1a", 0.4977, 0.0694, 0.2238], ["Nb", "1a", 0.5077, 0.0615, 0.7165], ["Nb", "1a", 0.9969, 0.5783, 0.2183], ["V", "1a", 0.4976, 0.4627, 0.0207], ["O", "1a", 0.1314, 0.6007, 0.9572], ["O", "1a", 0.177, 0.9044, 0.2668], ["O", "1a", 0.1959, 0.2834, 0.6367], ["O", "1a", 0.3029, 0.7835, 0.6408], ["O", "1a", 0.3222, 0.407, 0.2674], ["O", "1a", 0.3666, 0.1041, 0.9588], ["O", "1a", 0.6289, 0.0967, 0.4617], ["O", "1a", 0.6771, 0.4142, 0.7706], ["O", "1a", 0.6858, 0.7757, 0.1356], ["O", "1a", 0.8056, 0.2784, 0.1355], ["O", "1a", 0.8197, 0.91, 0.7665], ["O", "1a", 0.8719, 0.5984, 0.4601]], "relaxed_in": "r²SCAN+U (U = 1 eV on V)", "starting_structure": "a calculated one from the Materials Project"}, "ground_state": {"method": "r²SCAN+U", "program": "dft", "energy_above_hull_meV_per_atom": 30, "band_gap_eV": 0.0, "magnetic_order": "ferromagnetic"}, "notes_on_the_results": {"notes": ["It is a half-metal in HSE06: the majority spin has a gap of 1.37 eV, with the Fermi level about 1.3 eV above the gap's lower edge.", "In r²SCAN+U it isn't a half-metal.", "The remaining notes are on the crystal's structure and ground state.", "The ground state's Fermi level lies about 0.5 eV above a gap of about 0.5 eV, with 1 electron between them for every 20 atoms.", "The crystal comes out as a metal with its U, which suits insulators: a U favours moments, and an order of charges or orbitals that would open a gap can be missed."]}, "run_times": {"this_property": ["HSE06 single point with band energies, 2 runs (20 atoms, 72 k-points, bands at 11 k-points, spin-polarised): 1.9 to 3.4 min each on 16 vCPUs.", "PBEsol+U single point, 2 runs (20 atoms, 12 k-points, spin-polarised): 12 to 18 s each on 4 vCPUs (Intel Xeon).", "PBEsol+U search for the lowest filling of the orbitals (20 atoms, 12 k-points, spin-polarised, light settings): 2.3 min on 4 vCPUs (Intel Xeon).", "Together these used 96 vCPU-minutes."]}}